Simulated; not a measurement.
{"formula": "Nb2MoO8", "space_group": "P1", "property": "electric field gradients and quadrupole couplings", "method": {"name": "r²SCAN", "program": "dft", "known_error": "In our tests on 74 crystals, 83 quadrupole couplings of various elements lay typically 10% from the measured ones, and within 25% four times in five, though small ones can be far off."}, "notes": ["The gradients are for atoms at rest. Vzz is the tensor's principal value of largest size. A coupling is the size of eQVzz/h, for the isotope's tabulated quadrupole moment Q (Stone, IAEA, INDC(NDS)-0833, 2021). A site's number counts its element's sites in the structure's order.", "The remaining notes are on the crystal's structure and ground state.", "The gap in r²SCAN is typically 20 to 30% too narrow, by our tests."], "caution": "Some of these results are doubtful; see the notes after them.", "values": {"sites": {"Nb1": {"Vzz_1e21_V_per_m2": -7.89, "asymmetry": 0.22, "Vzz_axis": "along b (towards a neighbouring O)", "isotope": "93Nb", "quadrupole_coupling_size_MHz": 61.0, "highest_NQR_line_MHz": 10.1}, "Nb2": {"Vzz_1e21_V_per_m2": -7.84, "asymmetry": 0.21, "Vzz_axis": "along b (towards a neighbouring O)", "isotope": "93Nb", "quadrupole_coupling_size_MHz": 60.7, "highest_NQR_line_MHz": 10.1}, "Mo": {"Vzz_1e21_V_per_m2": 8.65, "asymmetry": 0.99, "isotope": "95Mo", "quadrupole_coupling_size_MHz": 4.6, "highest_NQR_line_MHz": 1.22}, "O1": {"Vzz_1e21_V_per_m2": 4.62, "asymmetry": 0.94, "isotope": "17O", "quadrupole_coupling_size_MHz": 2.86, "highest_NQR_line_MHz": 0.764}, "O2": {"Vzz_1e21_V_per_m2": 1.33, "asymmetry": 0.81, "isotope": "17O", "quadrupole_coupling_size_MHz": 0.822, "highest_NQR_line_MHz": 0.224}, "O3": {"Vzz_1e21_V_per_m2": 4.51, "asymmetry": 1.0, "isotope": "17O", "quadrupole_coupling_size_MHz": 2.79, "highest_NQR_line_MHz": 0.739}, "O4": {"Vzz_1e21_V_per_m2": -0.89, "asymmetry": 0.62, "isotope": "17O", "quadrupole_coupling_size_MHz": 0.549, "highest_NQR_line_MHz": 0.155}, "O5": {"Vzz_1e21_V_per_m2": -5.08, "asymmetry": 0.6, "isotope": "17O", "quadrupole_coupling_size_MHz": 3.14, "highest_NQR_line_MHz": 0.888}, "O6": {"Vzz_1e21_V_per_m2": -2.9, "asymmetry": 0.3, "isotope": "17O", "quadrupole_coupling_size_MHz": 1.8, "highest_NQR_line_MHz": 0.53}, "O7": {"Vzz_1e21_V_per_m2": -5.08, "asymmetry": 0.61, "isotope": "17O", "quadrupole_coupling_size_MHz": 3.14, "highest_NQR_line_MHz": 0.888}, "O8": {"Vzz_1e21_V_per_m2": -0.93, "asymmetry": 0.48, "isotope": "17O", "quadrupole_coupling_size_MHz": 0.576, "highest_NQR_line_MHz": 0.166}}}, "structure": {"cell": {"a": 3.854, "b": 3.982, "c": 10.274, "alpha": 89.59, "beta": 79.19, "gamma": 89.85}, "sites": [["Nb", "1a", 0, 0, 0], ["Nb", "1a", 0.3686, 0.1323, 0.2626], ["Mo", "1a", 0.2764, 0.1533, 0.6317], ["O", "1a", 0.1059, 0.0658, 0.8136], ["O", "1a", 0.2379, 0.5829, 0.6316], ["O", "1a", 0.2877, 0.0743, 0.4493], ["O", "1a", 0.3682, 0.5785, 0.2604], ["O", "1a", 0.4761, 0.0607, 0.0486], ["O", "1a", 0.7226, 0.0939, 0.6315], ["O", "1a", 0.8936, 0.0721, 0.2135], ["O", "1a", 0.9983, 0.5542, 0.0013]], "relaxed_in": "r²SCAN", "starting_structure": "a calculated one from the Alexandria database"}, "ground_state": {"method": "r²SCAN", "program": "dft", "energy_above_hull_meV_per_atom": 14, "magnetic_order": "none"}, "notes_on_the_results": {"notes": ["By Löwdin's projections, Nb1's d orbitals hold 3.00 electrons, and dxy + dx²−y² − (dxz + dyz)/2 − dz² is −0.18, with z along the axis of Vzz; Nb2's d orbitals hold 3.00 electrons, and dxy + dx²−y² − (dxz + dyz)/2 − dz² is −0.17, with z along the axis of Vzz. These counts move charge from anions to cations, so they compare only between sites with like neighbours, and to about 0.03 electron. A positive imbalance makes Vzz more positive, but uneven p orbitals, which aren't counted, often outweigh it.", "Where the asymmetry is near 1, Vzz's sign and axis say little."]}, "run_times": {"this_property": ["r²SCAN single point with electric field gradients (11 atoms, 240 k-points): 12 s on 16 vCPUs (AMD EPYC).", "r²SCAN single point (11 atoms, 240 k-points): 16 s on 16 vCPUs (Intel Xeon).", "Together these used 7.5 vCPU-minutes."]}}